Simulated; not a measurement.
{"formula": "RbLi7Si2O8", "space_group": "C2/m", "property": "spin–orbit splittings at the band edges", "method": {"name": "r²SCAN with spin–orbit coupling", "program": "dft", "known_error": "In our tests on 11 semiconductors with no atom heavier than tellurium, r²SCAN's split-off energies were typically 5% under the measured ones (in Carrier and Wei, arXiv:cond-mat/0403409), while its gaps are usually too narrow, and its spin splittings have had only one test against measurement (Sakano et al., arXiv:1205.3005)."}, "notes": ["The bands, and so the gap, were made self-consistent with spin–orbit coupling, with no atom moved.", "The crystal has an inversion, which with time reversal keeps every level twofold, so no band's spins are split.", "Coordinates of k are in the reciprocal axes of the conventional cell.", "The remaining notes are on the crystal's structure and ground state.", "The gap in r²SCAN is typically 20 to 30% too narrow, by our tests."], "values": {"r²SCAN_gap_without_the_coupling_eV": 5.67, "r²SCAN_gap_with_the_coupling_eV": 5.67, "valence_top_at": "near k = (0, 0.33, 0)", "conduction_bottom_at": "Γ", "valence_spin_splitting_meV": 0, "valence_spin_splitting_coefficient_α_eV_Å": 0, "conduction_spin_splitting_meV": 0, "conduction_spin_splitting_coefficient_α_eV_Å": 0}, "structure": {"cell": {"a": 15.568, "b": 6.341, "c": 7.73, "beta": 90.54}, "sites": [["Rb", "4i", 0.2446, 0, 0.4689], ["Li", "2a", 0, 0, 0], ["Li", "2b", 0, 0.5, 0], ["Li", "4i", 0.0672, 0, 0.2897], ["Li", "4i", 0.3569, 0, 0.1343], ["Li", "8j", 0.0687, 0.2542, 0.633], ["Li", "8j", 0.1843, 0.2572, 0.1322], ["Si", "4i", 0.1468, 0, 0.861], ["Si", "4i", 0.4296, 0, 0.7066], ["O", "4i", 0.0522, 0, 0.7641], ["O", "4i", 0.1279, 0, 0.0697], ["O", "4i", 0.384, 0, 0.8975], ["O", "4i", 0.467, 0, 0.2506], ["O", "8j", 0.0984, 0.2831, 0.3944], ["O", "8j", 0.1965, 0.2172, 0.8063]], "relaxed_in": "r²SCAN", "starting_structure": "a calculated one from the Materials Project"}, "ground_state": {"method": "r²SCAN", "program": "dft", "energy_above_hull_meV_per_atom": 0, "magnetic_order": "none"}, "notes_on_the_results": {"notes": ["Without the coupling, neither edge is a threefold level that lies clear of the other bands, so no split-off energy is given."]}, "run_times": {"this_property": ["r²SCAN+SOC single point with band energies (36 atoms, 30 k-points, with a search for the band edges over many further k-points): 22 s on 16 vCPUs (AMD EPYC)."]}}